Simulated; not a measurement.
{"formula": "Cu2HgIn2S5", "space_group": "Cm", "property": "point defect", "of": {"defect": "interstitial H"}, "method": {"name": "HSE06 supercell at one k-point, with the atoms held where r²SCAN left them after a search in PBEsol, and corrected for its size", "program": "VASP 6.6.1, with our DFT code for the band gap and the permittivities, and pydefect 0.10.1 for the correction", "known_error": "Hydrogen's levels were 0.09 eV from measured ones on average in eight semiconductors; those tests had no host whose gap r²SCAN closes."}, "notes": ["Charges from +1 to −1 were calculated, in a supercell of 50 atoms whose images lie 9.7 Å apart. There, at one mean-value k-point, away from Γ, VASP relaxed twelve defect structures with PBEsol, and then, with r²SCAN, the best at each charge that the defect held. A relaxation stops, often at its first step in the second functional, once it is predicted to gain under 4 meV more in the first or 8 meV in the second, and that gain is counted. One that runs out of steps may have up to 50 meV left. The size correction (after Kumagai and Oba) uses a static permittivity of 13.9 to 15.8 by axis, from our DFT code's perturbation theory with r²SCAN. That functional gives this crystal next to no gap, so the permittivity is a rough one, from a coarse k-mesh that avoids the points of high symmetry.", "A shallow level's depth isn't the hybrid's own, since the model takes its mass and permittivity from the study in r²SCAN.", "The remaining notes are on the crystal's structure and ground state.", "r²SCAN puts Cu's and Ag's filled d levels too high, so such a compound's gap is typically 0.6 to 1.1 eV too narrow, and can close."], "caution": "Some of these results are doubtful; see the notes after them.", "values": {"host_band_gap_eV": 0.74, "stable_charges": [1, 0], "transition_levels": [{"charges": "+1/0", "above_valence_band_eV": 0.74, "below_conduction_band_eV": 0.0, "kind": "shallow donor"}]}, "structure": {"cell": {"a": 20.693, "b": 3.966, "c": 5.594, "beta": 105.4}, "sites": [["Cu", "2a", 0, 0, 0], ["Cu", "2a", 0.1904, 0, 0.1943], ["Hg", "2a", 0.4031, 0, 0.4162], ["In", "2a", 0.5949, 0, 0.6054], ["In", "2a", 0.7924, 0, 0.8068], ["S", "2a", 0.0946, 0, 0.3321], ["S", "2a", 0.2857, 0, 0.526], ["S", "2a", 0.4997, 0, 0.7936], ["S", "2a", 0.6939, 0, 0.9818], ["S", "2a", 0.9012, 0, 0.1216]], "relaxed_in": "r²SCAN", "starting_structure": "a calculated one, made by putting other elements into a structure from the Materials Project or the Crystallography Open Database and relaxing it with the learned potential PET-OMat"}, "ground_state": {"method": "r²SCAN", "program": "our DFT code", "energy_above_hull_meV_per_atom": 13, "magnetic_order": "none"}, "notes_on_the_results": {"notes": ["VASP then ran HSE06 on three of the defect's structures and on the perfect cell, with the atoms held. Those are the states that were stable in r²SCAN or might become so, and the hybrid hasn't tested any other charge. The valence-band top is the perfect cell's highest level, moved by r²SCAN's step from its k-point to the true top, and the gap of 0.7 eV is HSE06's by our DFT code. Spin–orbit coupling is left out, and may narrow that gap by up to a few tenths of an eV.", "As the Fermi level rises through the gap, the defect's charge goes from +1 to 0. (+1/0) is shallow: no deeper state of its electron was found, and a hydrogen-like model with a calculated band mass of 0.094 free-electron masses binds it by under 0.01 eV. No negative state was found to be stable in the gap (though the crossing (+1/−1) lies only 0.36 eV inside the conduction band).", "Counting from the valence-band top, the study from r²SCAN's energies, in the same gap, has (+1/0) shallow, under 0.01 eV from the conduction-band bottom by a hydrogen-like model.", "At a charge of +1, it has 1 S at 1.39 Å.", "In HSE06 some of the charge is in a band at a charge of 0, so that state is left out.", "These further numbers aren't settled. A state at a charge of 0 isn't counted, since some of the charge is in a band. If it is counted, then by HSE06's own states, at +1, 0 and −1, (+1/0) lies 1.08 eV inside the conduction band. The energy of so spread an electron depends on the cell. At its one k-point, the perfect crystal's lowest empty level lies 1.28 eV above the conduction-band bottom, and the electron gains up to 0.12 eV by exchange with itself.", "Only its likeliest places were calculated, so a lower one may have been missed. With so narrow a gap in r²SCAN the bands are far from parabolic, so the band mass is rough, and so is a shallow level's depth. Only the nearest neighbours are listed, so longer bonds may be left out.", "In r²SCAN the crystal's bands meet or nearly do, so its step to the valence-band top is rough."]}, "run_times": {"this_property": ["Our DFT code, r²SCAN single point (10 atoms, 40 k-points): 10 s on 4 vCPUs (AMD EPYC).", "Our DFT code, HSE06 single point with band energies, 2 runs (10 atoms, 100 k-points): 4.4 min (bands at 1 k-point) and 7.2 min (bands at 5 k-points) on 16 vCPUs (AMD EPYC).", "Our DFT code, HSE06 single point (10 atoms, 100 k-points): 3.1 min on 16 vCPUs (AMD EPYC).", "Our DFT code, r²SCAN single point with band energies (10 atoms, 100 k-points, bands at 4 k-points): 22 s on 4 vCPUs (AMD EPYC).", "Our DFT code, r²SCAN DFPT permittivity and Born charges with their ground state (10 atoms, 48 k-points): 2.5 min on 16 vCPUs (AMD EPYC).", "Our DFT code, r²SCAN DFPT Γ-point phonons with their ground state (10 atoms, 48 k-points): 17 min on 16 vCPUs (AMD EPYC).", "pydefect, finite-size charge corrections, 14 runs: 2 to 3 s each on 4 vCPUs (AMD EPYC), summing to 31 s.", "Its runs, timed or not, include those on the perfect crystal, and the semilocal search for the defect's structures."]}}